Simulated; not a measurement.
{"formula": "Ca2LaSbO6", "space_group": "R-3", "property": "Bader charges", "method": {"name": "r²SCAN, with Bader's analysis of the density", "program": "our DFT code", "known_error": "In our tests on over 100 crystals, our DFT code's and VASP's mean charges of an element differed by 0.01 e in the median, and by about 0.3 e at most, in perchlorates, where our DFT code's match a calculation with all the electrons."}, "notes": ["A Bader charge is not an oxidation state: in a salt it's usually smaller, and in an alloy it also counts how the atoms share the space.", "Our own script averages the atoms' charges, and gives any maximum of the density on a bond between two like atoms of a non-metal or metalloid to those atoms.", "The values leave out spin–orbit coupling.", "The remaining notes are on the crystal's structure and ground state.", "The gap in r²SCAN is typically 20 to 30% too narrow, by our tests."], "structure": {"cell": {"a": 5.932, "c": 14.24}, "sites": [["Ca", "6c", 0, 0, 0.2784], ["La", "3a", 0, 0, 0], ["Sb", "3b", 0, 0, 0.5], ["O", "18f", 0.0506, 0.4099, 0.2504]], "relaxed_in": "r²SCAN", "starting_structure": "a guess, made by putting other elements into a structure that a learned potential had relaxed, and scaling its cell"}, "values": {"mean_charges_e": {"Ca": 1.6, "La": 2.13, "Sb": 3.04, "O": -1.39}, "mean_basin_volumes_Å3": {"Ca": 12.7, "La": 18.8, "Sb": 9.0, "O": 15.3}}, "ground_state": {"method": "r²SCAN", "program": "our DFT code", "energy_above_hull_meV_per_atom": 83, "magnetic_order": "none"}, "notes_on_the_results": {"notes": ["The remaining notes are on the crystal's structure and ground state.", "The crystal lies 83 meV per atom above another structure of this formula, one from the Materials Project in space group Pc."]}, "run_times": {"this_property": ["Our DFT code, r²SCAN single point with Bader charges (10 atoms, 7×7×7 k-mesh): 22 s on 4 vCPUs (Intel Xeon)."]}}